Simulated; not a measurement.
{"formula": "Ca2Rh3Ga", "space_group": "R-3m", "property": "electric field gradients and quadrupole couplings", "method": {"name": "r²SCAN", "program": "dft", "known_error": "In our tests on 74 crystals, 83 quadrupole couplings of various elements lay typically 10% from the measured ones, and within 25% four times in five, though small ones can be far off."}, "notes": ["The gradients are for atoms at rest. Vzz is the tensor's principal value of largest size. A coupling is the size of eQVzz/h, for the isotope's tabulated quadrupole moment Q (Stone, IAEA, INDC(NDS)-0833, 2021)."], "caution": "Some of these results are doubtful; see the notes after them.", "values": {"sites": {"Ca": {"Vzz_1e21_V_per_m2": -0.01}, "Rh": {"Vzz_1e21_V_per_m2": -8.23, "asymmetry": 0.31}, "Ga": {"Vzz_1e21_V_per_m2": -8.11, "asymmetry": 0.0, "Vzz_axis": "along c", "isotope": "69Ga", "quadrupole_coupling_size_MHz": 33.5, "highest_NQR_line_MHz": 16.8}}}, "structure": {"cell": {"a": 5.512, "c": 12.097}, "sites": [["Ca", "6c", 0, 0, 0.373], ["Rh", "9d", 0.5, 0, 0.5], ["Ga", "3a", 0, 0, 0]], "relaxed_in": "r²SCAN", "starting_structure": "a calculated one from the Alexandria database"}, "ground_state": {"method": "r²SCAN", "program": "dft", "energy_above_hull_meV_per_atom": 0, "magnetic_order": "none"}, "notes_on_the_results": {"notes": ["By Löwdin's projections, Ga's p orbital along the axis of Vzz holds 0.87 electrons, and the two across it 0.76 each on average. These counts move charge from anions to cations, so they compare only between sites with like neighbours, and to about 0.03 electron. In our tests an imbalance of under 0.2 electron followed the gradient poorly.", "At Ca and Rh, a coarser mesh of k-points may change the gradient by up to a quarter, or by 0.04 × 10²¹ V/m² where it is small.", "At Ca the asymmetry comes out as 0.00, and 43Ca's coupling and highest NQR line as 0.01 and 0.002 MHz. Only Vzz is given as a value, and it shows only that the gradient is near zero, since in a metal so small a one may be mostly the k-mesh's noise."]}, "run_times": {"this_property": ["r²SCAN single point with electric field gradients (6 atoms, 16×16×16 k-mesh): 14 s on 16 vCPUs (AMD EPYC).", "r²SCAN single point with electric field gradients (6 atoms, 13×13×13 k-mesh): 28 s on 4 vCPUs (AMD EPYC).", "r²SCAN single point (6 atoms, 1,024 k-points): 18 s on 4 vCPUs (AMD EPYC).", "Together these used 6.8 vCPU-minutes."]}}